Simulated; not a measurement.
{"formula": "AgSbO3", "space_group": "Fd-3m", "property": "relaxed structure and ground state", "method": {"name": "revPBE", "program": "dft", "in_general": "The crystal is relaxed with density functional theory in a plane-wave PAW code, using revPBE, a GGA functional, with spin. DFT starts from a learned potential's guess (PET-MAD or PET-OMat) where that lies near the starting structure, and from the starting structure too where the guess goes far. A few collinear magnetic orders are tried wherever a moment survives, and the relaxation keeps the starting symmetry unless such an order lowers it. All this is at 0 K, for perfectly ordered crystals, without zero-point energy, spin–orbit coupling, a Hubbard U or long-range dispersion forces."}, "values": {"volume_Å3_per_atom": 14.52, "density_g_per_cm3": 6.35, "formation_energy_eV_per_atom": -0.824, "band_gap_eV": 0.06, "least_direct_gap_eV": 0.06, "magnetic_order": "none"}, "structure": {"origin_choice": 2, "cell": {"a": 10.511}, "sites": [["Ag", "16c", 0, 0, 0], ["Sb", "16d", 0.5, 0.5, 0.5], ["O", "48f", 0.4253, 0.125, 0.125]], "relaxed_in": "revPBE", "starting_structure": "a measured one from the Crystallography Open Database", "before_relaxation": {"space_group": "Fd-3m", "origin_choice": 2, "cell": {"a": 10.244}, "sites": [["Ag", "16c", 0, 0, 0], ["Sb", "16d", 0.5, 0.5, 0.5], ["O", "48f", 0.426, 0.125, 0.125]]}}, "measured": ["Measured at 298 K: a = 10.244 Å (Laurita et al., Inorganic Chemistry, 2013; COD 4336321). The relaxed volume is 8.0% larger. In the measured cell, the relaxed fractional coordinates put every atom within 0.01 Å of its measured place."], "notes_on_the_results": {"notes": ["Relaxed AgSbO₃: space group Fd-3m, 20 atoms in the primitive cell, 14.52 Å³ per atom, 6.35 g/cm³", "Neighbours: Ag has 6 O at 2.62 Å. Sb has 6 O at 2.02 Å [SbO₆ octahedron, angles 85 to 95°]. O has 2 Sb at 2.02 Å (134° apart) and 2 Ag at 2.62 Å. The shortest Ag–Ag distance is 3.72 Å, Ag–Sb 3.72 Å and Sb–Sb 3.72 Å.", "Formation energy: −0.824 eV per atom, from fcc Ag (space group Fm-3m), rhombohedral Sb (space group R-3m) and O₂ molecules.", "Magnetism: no moments. No lower state came from starting with parallel or opposed spins.", "Band gap (revPBE): 0.06 eV, direct, at Γ. The valence bands are as high at L, to within 0.01 eV."]}, "run_times": {"this_calculation": ["revPBE single point, 7 runs: from 5 s (20 atoms, 4×4×4 k-mesh, light settings) to 29 s (40 atoms, 32 k-points, spin-polarised, light settings) on 4 vCPUs (AMD EPYC), summing to 1.7 min.", "revPBE relaxation, 2 runs (20 atoms): 13 s (5×5×5 k-mesh, 4 steps) and 19 s (4×4×4 k-mesh, 5 steps) on 4 vCPUs (AMD EPYC).", "revPBE relaxation (20 atoms, 7×7×7 k-mesh, 2 steps): 22 s on 16 vCPUs (AMD EPYC).", "revPBE single point with band energies, 2 runs (20 atoms, 6×6×6 k-mesh): 12 s (bands at 12 k-points) and 19 s (bands at 48 k-points) on 4 vCPUs (AMD EPYC).", "Together these used 17 vCPU-minutes."]}}